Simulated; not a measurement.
{"formula": "Rb2NaBAs2", "space_group": "C2/m", "property": "electric field gradients and quadrupole couplings", "method": {"name": "r²SCAN+rVV10", "program": "dft", "known_error": "In our tests on 74 crystals, 83 quadrupole couplings of various elements lay typically 10% from the measured ones, and within 25% four times in five, though small ones can be far off."}, "notes": ["The gradients are for atoms at rest. Vzz is the tensor's principal value of largest size. A coupling is the size of eQVzz/h, for the isotope's tabulated quadrupole moment Q (Stone, IAEA, INDC(NDS)-0833, 2021). A site's number counts its element's sites in the structure's order.", "The remaining notes are on the crystal's structure and ground state.", "The gap in r²SCAN+rVV10 is typically 20 to 30% too narrow, by our tests."], "structure": {"cell": {"a": 12.77, "b": 5.239, "c": 12.745, "beta": 120.02}, "sites": [["Rb", "4i", 0.3222, 0, 0.4061], ["Rb", "4i", 0.4904, 0, 0.8268], ["Na", "4i", 0.2067, 0, 0.8706], ["B", "2a", 0, 0, 0], ["B", "2c", 0, 0, 0.5], ["As", "4i", 0.0215, 0, 0.3653], ["As", "4i", 0.169, 0, 0.0863]], "relaxed_in": "r²SCAN+rVV10", "starting_structure": "a calculated one from the Alexandria database"}, "values": {"sites": {"Rb1": {"Vzz_1e21_V_per_m2": -1.02, "asymmetry": 0.15, "isotope": "87Rb", "quadrupole_coupling_size_MHz": 3.31, "highest_NQR_line_MHz": 1.66}, "Rb2": {"Vzz_1e21_V_per_m2": 4.93, "asymmetry": 0.31, "isotope": "87Rb", "quadrupole_coupling_size_MHz": 15.9, "highest_NQR_line_MHz": 8.08}, "Na": {"Vzz_1e21_V_per_m2": 0.54, "asymmetry": 0.65, "isotope": "23Na", "quadrupole_coupling_size_MHz": 1.36, "highest_NQR_line_MHz": 0.727}, "B1": {"Vzz_1e21_V_per_m2": -2.68, "asymmetry": 0.06, "isotope": "11B", "quadrupole_coupling_size_MHz": 2.63, "highest_NQR_line_MHz": 1.32}, "B2": {"Vzz_1e21_V_per_m2": -2.66, "asymmetry": 0.12, "isotope": "11B", "quadrupole_coupling_size_MHz": 2.61, "highest_NQR_line_MHz": 1.31}, "As1": {"Vzz_1e21_V_per_m2": 1.48, "asymmetry": 0.55, "Vzz_axis": "at 82° to its shortest bond (to B)", "isotope": "75As", "quadrupole_coupling_size_MHz": 11.2, "highest_NQR_line_MHz": 5.86}, "As2": {"Vzz_1e21_V_per_m2": 1.2, "asymmetry": 0.62, "Vzz_axis": "along b", "isotope": "75As", "quadrupole_coupling_size_MHz": 9.06, "highest_NQR_line_MHz": 4.81}}}, "ground_state": {"method": "r²SCAN+rVV10", "program": "dft", "energy_above_hull_meV_per_atom": 18, "magnetic_order": "none"}, "notes_on_the_results": {"notes": ["By Löwdin's projections, As1's p orbital along the axis of Vzz holds 1.46 electrons, and the two across it 1.35 each on average; As2's p orbital along the axis of Vzz holds 1.47 electrons, and the two across it 1.35 each on average. These counts move charge from anions to cations, so they compare only between sites with like neighbours, and to about 0.03 electron. In our tests an imbalance of under 0.2 electron followed the gradient poorly."]}, "run_times": {"this_property": ["r²SCAN+rVV10 single point with electric field gradients (12 atoms, 120 k-points): 11 s on 16 vCPUs (Intel Xeon).", "r²SCAN+rVV10 single point (12 atoms, 120 k-points): 18 s on 16 vCPUs (Intel Xeon).", "Together these used 7.7 vCPU-minutes."]}}